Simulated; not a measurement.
{"formula": "Ba2IrO5", "space_group": "Pnma", "property": "infrared spectrum", "method": {"name": "r²SCAN, from the harmonic vibrations at Γ and the Born charges, with those charges from Berry phases, and with the electronic permittivity in HSE06", "program": "dft", "known_error": "In our tests of r²SCAN on 200 measured infrared and Raman lines of 41 crystals, half of the frequencies were within 1.6% and nine in ten within 7%, soft ones worst, but no intensity was compared with a measurement; none of those tests was on a magnet."}, "notes": ["In our tests HSE06's electronic permittivity was 5% below the measured one in MnO, and 7 to 25% below PBEsol+U's in four oxides.", "By symmetry, the optical modes are 13Ag + 8B1g + 13B2g + 8B3g, seen in Raman spectra alone; 15B1u + 10B2u + 15B3u, seen in infrared spectra alone; and 11Au, seen in neither.", "Only a few kinds of bond are examined in naming a mode's motion, so it may also stretch others.", "The lines are at their harmonic, transverse frequencies. Stability away from Γ wasn't calculated. Intensities are areas, averaged over directions and for a mole of the formula as it's written. A relative one has the largest as 100, and is null where symmetry forbids the line. Brackets give the direction of the field that is absorbed. Only the main shares of the kinetic energy are given.", "The values leave out spin–orbit coupling.", "The remaining notes are on the crystal's structure and ground state.", "With spin–orbit coupling a gap in r²SCAN is usually too narrow, so it needn't be nearer the real one than the gap without.", "The magnetic orders were compared without spin–orbit coupling, which is strong on Ir, and can change which is lowest.", "r²SCAN can choose the wrong magnetic order, or give one to a crystal that really has none."], "caution": "Some of these results are doubtful; see the notes after them.", "structure": {"cell": {"a": 7.348, "b": 5.684, "c": 11.553}, "sites": [["Ba", "4c", 0.0165, 0.25, 0.2128], ["Ba", "4c", 0.3358, 0.25, 0.9202], ["Ir", "4c", 0.3307, 0.25, 0.5637], ["O", "4a", 0, 0, 0], ["O", "4c", 0.2077, 0.25, 0.4127], ["O", "4c", 0.4752, 0.25, 0.6985], ["O", "8d", 0.1803, 0.0092, 0.6182]], "relaxed_in": "r²SCAN", "starting_structure": "a calculated one from the Alexandria database"}, "values": {"infrared_active_lines": 40, "strongest_line_cm-1": 598, "its_intensity_km_per_mol": 1061, "total_intensity_km_per_mol": 7878, "highest_polar_longitudinal_frequency_cm-1": 742, "lines": [{"frequency_cm-1": 36, "symmetry": "B2g", "relative_intensity": null, "raman_active": true, "kinetic_energy": "Ba 56%, O 24%, Ir 20%"}, {"frequency_cm-1": 47, "symmetry": "B1u (∥ c)", "relative_intensity": 0, "raman_active": false, "kinetic_energy": "Ba 67%, Ir 25%"}, {"frequency_cm-1": 51, "symmetry": "Au", "relative_intensity": null, "raman_active": false, "kinetic_energy": "Ir 42%, Ba 32%, O 26%"}, {"frequency_cm-1": 55, "symmetry": "Ag", "relative_intensity": null, "raman_active": true, "kinetic_energy": "Ba 80%"}, {"frequency_cm-1": 64, "symmetry": "B3u (∥ a)", "relative_intensity": 4, "raman_active": false, "kinetic_energy": "Ba 93%"}, {"frequency_cm-1": 75, "symmetry": "Ag", "relative_intensity": null, "raman_active": true, "kinetic_energy": "Ba 99%"}, {"frequency_cm-1": 76, "symmetry": "B3g", "relative_intensity": null, "raman_active": true, "kinetic_energy": "Ba 84%"}, {"frequency_cm-1": 77, "symmetry": "Au", "relative_intensity": null, "raman_active": false, "kinetic_energy": "Ba 67%, O 30%"}, {"frequency_cm-1": 78, "symmetry": "B3u (∥ a)", "relative_intensity": 0, "raman_active": false, "kinetic_energy": "Ba 77%"}, {"frequency_cm-1": 82, "symmetry": "B1g", "relative_intensity": null, "raman_active": true, "kinetic_energy": "Ba 92%"}, {"frequency_cm-1": 83, "symmetry": "B2g", "relative_intensity": null, "raman_active": true, "kinetic_energy": "Ba 90%"}, {"frequency_cm-1": 87, "symmetry": "B1u (∥ c)", "relative_intensity": 0, "raman_active": false, "kinetic_energy": "Ir 45%, Ba 36%, O 18%"}, {"frequency_cm-1": 96, "symmetry": "Ag", "relative_intensity": null, "raman_active": true, "kinetic_energy": "Ba 94%"}, {"frequency_cm-1": 99, "symmetry": "B2u (∥ b)", "relative_intensity": 0, "raman_active": false, "kinetic_energy": "O 59%, Ba 32%"}, {"frequency_cm-1": 100, "symmetry": "B3u (∥ a)", "relative_intensity": 3, "raman_active": false, "kinetic_energy": "Ba 71%, Ir 20%"}, {"frequency_cm-1": 100, "symmetry": "B1g", "relative_intensity": null, "raman_active": true, "kinetic_energy": "Ba 69%, Ir 24%"}, {"frequency_cm-1": 102, "symmetry": "Ag", "relative_intensity": null, "raman_active": true, "kinetic_energy": "Ba 76%, Ir 19%"}, {"frequency_cm-1": 103, "symmetry": "Au", "relative_intensity": null, "raman_active": false, "kinetic_energy": "Ba 57%, O 38%"}, {"frequency_cm-1": 107, "symmetry": "B3u (∥ a)", "relative_intensity": 14, "raman_active": false, "kinetic_energy": "Ba 49%, Ir 34%, O 17%"}, {"frequency_cm-1": 108, "symmetry": "B3g", "relative_intensity": null, "raman_active": true, "kinetic_energy": "Ba 93%"}, {"frequency_cm-1": 113, "symmetry": "B2u (∥ b)", "relative_intensity": 11, "raman_active": false, "kinetic_energy": "Ba 78%"}, {"frequency_cm-1": 114, "symmetry": "B1u (∥ c)", "relative_intensity": 0, "raman_active": false, "kinetic_energy": "Ba 96%"}, {"frequency_cm-1": 116, "symmetry": "B2g", "relative_intensity": null, "raman_active": true, "kinetic_energy": "Ba 68%, Ir 22%"}, {"frequency_cm-1": 124, "symmetry": "B1u (∥ c)", "relative_intensity": 15, "raman_active": false, "kinetic_energy": "Ba 62%, Ir 28%"}, {"frequency_cm-1": 125, "symmetry": "B3u (∥ a)", "relative_intensity": 0, "raman_active": false, "kinetic_energy": "Ir 42%, Ba 39%, O 19%"}, {"frequency_cm-1": 126, "symmetry": "B2u (∥ b)", "relative_intensity": 10, "raman_active": false, "kinetic_energy": "O 57%, Ba 29%"}, {"frequency_cm-1": 128, "symmetry": "Au", "relative_intensity": null, "raman_active": false, "kinetic_energy": "Ba 40%, O 39%, Ir 21%"}, {"frequency_cm-1": 129, "symmetry": "Ag", "relative_intensity": null, "raman_active": true, "kinetic_energy": "Ir 45%, O 30%, Ba 25%"}, {"frequency_cm-1": 132, "symmetry": "B1u (∥ c)", "relative_intensity": 2, "raman_active": false, "kinetic_energy": "O 58%, Ba 38%"}, {"frequency_cm-1": 132, "symmetry": "B2g", "relative_intensity": null, "raman_active": true, "kinetic_energy": "Ba 77%"}, {"frequency_cm-1": 138, "symmetry": "B2g", "relative_intensity": null, "raman_active": true, "kinetic_energy": "Ba 79%, Ir 16%"}, {"frequency_cm-1": 144, "symmetry": "B1u (∥ c)", "relative_intensity": 7, "raman_active": false, "kinetic_energy": "Ba 47%, O 45%"}, {"frequency_cm-1": 147, "symmetry": "B2u (∥ b)", "relative_intensity": 2, "raman_active": false, "kinetic_energy": "O 88%"}, {"frequency_cm-1": 148, "symmetry": "B3g", "relative_intensity": null, "raman_active": true, "kinetic_energy": "Ir 50%, O 27%, Ba 22%"}, {"frequency_cm-1": 151, "symmetry": "B1g", "relative_intensity": null, "raman_active": true, "kinetic_energy": "Ir 38%, Ba 37%, O 25%"}, {"frequency_cm-1": 159, "symmetry": "B3u (∥ a)", "relative_intensity": 4, "raman_active": false, "kinetic_energy": "O 70%, Ba 18%"}, {"frequency_cm-1": 166, "symmetry": "B2g", "relative_intensity": null, "raman_active": true, "kinetic_energy": "Ir 60%, Ba 24%, O 16%"}, {"frequency_cm-1": 167, "symmetry": "Au", "relative_intensity": null, "raman_active": false, "kinetic_energy": "O 95%"}, {"frequency_cm-1": 168, "symmetry": "Ag", "relative_intensity": null, "raman_active": true, "kinetic_energy": "Ir 60%, Ba 24%, O 16%"}, {"frequency_cm-1": 189, "symmetry": "B1g", "relative_intensity": null, "raman_active": true, "kinetic_energy": "O 98%"}, {"frequency_cm-1": 199, "symmetry": "B3g", "relative_intensity": null, "raman_active": true, "kinetic_energy": "O 94%"}, {"frequency_cm-1": 243, "symmetry": "B2g", "relative_intensity": null, "raman_active": true, "kinetic_energy": "O 65%, Ir 32%"}, {"frequency_cm-1": 246, "symmetry": "Ag", "relative_intensity": null, "raman_active": true, "kinetic_energy": "O 75%, Ir 23%"}, {"frequency_cm-1": 251, "symmetry": "B3g", "relative_intensity": null, "raman_active": true, "kinetic_energy": "O 99%"}, {"frequency_cm-1": 264, "symmetry": "B1g", "relative_intensity": null, "raman_active": true, "kinetic_energy": "O 94%"}, {"frequency_cm-1": 274, "symmetry": "Au", "relative_intensity": null, "raman_active": false, "kinetic_energy": "O 96%"}, {"frequency_cm-1": 275, "symmetry": "B2u (∥ b)", "relative_intensity": 31, "raman_active": false, "kinetic_energy": "O 96%"}, {"frequency_cm-1": 286, "symmetry": "B3u (∥ a)", "relative_intensity": 4, "raman_active": false, "kinetic_energy": "O 99%"}, {"frequency_cm-1": 288, "symmetry": "B1u (∥ c)", "relative_intensity": 5, "raman_active": false, "kinetic_energy": "O 98%"}, {"frequency_cm-1": 293, "symmetry": "B2u (∥ b)", "relative_intensity": 41, "raman_active": false, "kinetic_energy": "O 91%"}, {"frequency_cm-1": 297, "symmetry": "Au", "relative_intensity": null, "raman_active": false, "kinetic_energy": "O 94%"}, {"frequency_cm-1": 306, "symmetry": "Ag", "relative_intensity": null, "raman_active": true, "kinetic_energy": "O 94%"}, {"frequency_cm-1": 312, "symmetry": "B2g", "relative_intensity": null, "raman_active": true, "kinetic_energy": "O 95%"}, {"frequency_cm-1": 324, "symmetry": "B1g", "relative_intensity": null, "raman_active": true, "kinetic_energy": "O 84%, Ir 15%"}, {"frequency_cm-1": 324, "symmetry": "Au", "relative_intensity": null, "raman_active": false, "kinetic_energy": "O 89%"}, {"frequency_cm-1": 325, "symmetry": "B2u (∥ b)", "relative_intensity": 62, "raman_active": false, "kinetic_energy": "O 90%"}, {"frequency_cm-1": 329, "symmetry": "B3g", "relative_intensity": null, "raman_active": true, "kinetic_energy": "O 87%"}, {"frequency_cm-1": 335, "symmetry": "B3g", "relative_intensity": null, "raman_active": true, "kinetic_energy": "O 96%"}, {"frequency_cm-1": 339, "symmetry": "B3u (∥ a)", "relative_intensity": 55, "raman_active": false, "kinetic_energy": "O 79%, Ir 20%"}, {"frequency_cm-1": 339, "symmetry": "B1g", "relative_intensity": null, "raman_active": true, "kinetic_energy": "O 99%"}, {"frequency_cm-1": 339, "symmetry": "B1u (∥ c)", "relative_intensity": 4, "raman_active": false, "kinetic_energy": "O 80%, Ir 18%"}, {"frequency_cm-1": 359, "symmetry": "B3u (∥ a)", "relative_intensity": 0, "raman_active": false, "kinetic_energy": "O 99%"}, {"frequency_cm-1": 362, "symmetry": "Au", "relative_intensity": null, "raman_active": false, "kinetic_energy": "O 100%"}, {"frequency_cm-1": 363, "symmetry": "B1u (∥ c)", "relative_intensity": 30, "raman_active": false, "kinetic_energy": "O 90%"}, {"frequency_cm-1": 365, "symmetry": "B2u (∥ b)", "relative_intensity": 0, "raman_active": false, "kinetic_energy": "O 100%"}, {"frequency_cm-1": 370, "symmetry": "Ag", "relative_intensity": null, "raman_active": true, "kinetic_energy": "O 93%"}, {"frequency_cm-1": 376, "symmetry": "B2g", "relative_intensity": null, "raman_active": true, "kinetic_energy": "O 94%"}, {"frequency_cm-1": 383, "symmetry": "B1u (∥ c)", "relative_intensity": 12, "raman_active": false, "kinetic_energy": "O 92%"}, {"frequency_cm-1": 383, "symmetry": "Ag", "relative_intensity": null, "raman_active": true, "kinetic_energy": "O 93%"}, {"frequency_cm-1": 389, "symmetry": "B3u (∥ a)", "relative_intensity": 3, "raman_active": false, "kinetic_energy": "O 98%"}, {"frequency_cm-1": 393, "symmetry": "B1u (∥ c)", "relative_intensity": 1, "raman_active": false, "kinetic_energy": "O 99%"}, {"frequency_cm-1": 394, "symmetry": "B3u (∥ a)", "relative_intensity": 7, "raman_active": false, "kinetic_energy": "O 95%"}, {"frequency_cm-1": 403, "symmetry": "B2g", "relative_intensity": null, "raman_active": true, "kinetic_energy": "O 94%"}, {"frequency_cm-1": 526, "symmetry": "B1u (∥ c)", "relative_intensity": 23, "raman_active": false, "kinetic_energy": "O 97%", "motion": "stretches Ir–O"}, {"frequency_cm-1": 533, "symmetry": "B2g", "relative_intensity": null, "raman_active": true, "kinetic_energy": "O 94%", "motion": "stretches Ir–O"}, {"frequency_cm-1": 535, "symmetry": "Ag", "relative_intensity": null, "raman_active": true, "kinetic_energy": "O 95%", "motion": "stretches Ir–O"}, {"frequency_cm-1": 536, "symmetry": "B3u (∥ a)", "relative_intensity": 56, "raman_active": false, "kinetic_energy": "O 98%", "motion": "stretches Ir–O"}, {"frequency_cm-1": 549, "symmetry": "B2u (∥ b)", "relative_intensity": 94, "raman_active": false, "kinetic_energy": "O 99%", "motion": "stretches Ir–O"}, {"frequency_cm-1": 549, "symmetry": "Au", "relative_intensity": null, "raman_active": false, "kinetic_energy": "O 100%", "motion": "stretches Ir–O"}, {"frequency_cm-1": 598, "symmetry": "B1u (∥ c)", "relative_intensity": 100, "raman_active": false, "kinetic_energy": "O 93%", "motion": "stretches Ir–O"}, {"frequency_cm-1": 634, "symmetry": "B2u (∥ b)", "relative_intensity": 55, "raman_active": false, "kinetic_energy": "O 94%", "motion": "stretches Ir–O"}, {"frequency_cm-1": 634, "symmetry": "Ag", "relative_intensity": null, "raman_active": true, "kinetic_energy": "O 92%", "motion": "stretches Ir–O"}, {"frequency_cm-1": 635, "symmetry": "B1g", "relative_intensity": null, "raman_active": true, "kinetic_energy": "O 91%", "motion": "stretches Ir–O"}, {"frequency_cm-1": 636, "symmetry": "B3g", "relative_intensity": null, "raman_active": true, "kinetic_energy": "O 91%", "motion": "stretches Ir–O"}, {"frequency_cm-1": 636, "symmetry": "Au", "relative_intensity": null, "raman_active": false, "kinetic_energy": "O 94%", "motion": "stretches Ir–O"}, {"frequency_cm-1": 639, "symmetry": "B3u (∥ a)", "relative_intensity": 71, "raman_active": false, "kinetic_energy": "O 94%", "motion": "stretches Ir–O"}, {"frequency_cm-1": 662, "symmetry": "B1u (∥ c)", "relative_intensity": 4, "raman_active": false, "kinetic_energy": "O 93%", "motion": "stretches Ir–O"}, {"frequency_cm-1": 666, "symmetry": "B3u (∥ a)", "relative_intensity": 1, "raman_active": false, "kinetic_energy": "O 92%", "motion": "stretches Ir–O"}, {"frequency_cm-1": 672, "symmetry": "B2g", "relative_intensity": null, "raman_active": true, "kinetic_energy": "O 93%", "motion": "stretches Ir–O"}, {"frequency_cm-1": 728, "symmetry": "B1u (∥ c)", "relative_intensity": 7, "raman_active": false, "kinetic_energy": "O 100%", "motion": "stretches Ir–O"}, {"frequency_cm-1": 732, "symmetry": "B2g", "relative_intensity": null, "raman_active": true, "kinetic_energy": "O 96%", "motion": "stretches Ir–O"}, {"frequency_cm-1": 732, "symmetry": "Ag", "relative_intensity": null, "raman_active": true, "kinetic_energy": "O 97%", "motion": "stretches Ir–O"}, {"frequency_cm-1": 737, "symmetry": "B3u (∥ a)", "relative_intensity": 2, "raman_active": false, "kinetic_energy": "O 98%", "motion": "stretches Ir–O"}]}, "ground_state": {"method": "r²SCAN", "program": "dft", "energy_above_hull_meV_per_atom": 0, "magnetic_order": "antiferromagnetic"}, "notes_on_the_results": {"notes": ["The second strongest line, at 549 cm⁻¹, is 94% as strong as the strongest, so a small error could make them change places.", "The Born charges, as means over directions and each element's atoms, are 2.98 for Ba, 6.15 for Ir and −2.42 for O. A line's dipole needn't follow from the mean Born charges, since their principal values run from 2.23 to 3.75 for Ba and from −5.48 to −1.17 for O.", "The remaining notes are on the crystal's structure and ground state.", "The ground state's band edges weren't searched for again with spin–orbit coupling, so its gap with that may be too wide.", "Without a U, the gap in r²SCAN of a compound with moments on an open d shell can be several times too narrow."]}, "run_times": {"this_property": ["r²SCAN finite-difference Γ-point phonons with their ground state (32 atoms, 48 k-points, spin-polarised): 59 min on 16 vCPUs (AMD EPYC).", "r²SCAN single point with Berry-phase polarisation, 30 runs (32 atoms, 140 k-points, spin-polarised): 3.7 to 12 min each on 16 vCPUs (AMD EPYC), summing to 3.4 h.", "HSE06 single point (32 atoms, 16 k-points, spin-polarised): 1.8 min on 16 vCPUs (AMD EPYC).", "HSE06 DFPT permittivity and Born charges with their ground state (32 atoms, 16 k-points, spin-polarised): 53 min on 32 vCPUs (AMD EPYC).", "Together these used 99 vCPU-hours."]}}